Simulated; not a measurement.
{"formula": "Y3Au", "space_group": "Pnma", "property": "surface energy and work function", "of": {"face": "(0 0 1)", "termination": "Au, with Y at 0.53 Å beneath it as cut"}, "method": {"name": "r²SCAN on a slab", "program": "dft", "known_error": "In our r²SCAN tests on four faces of Fe and Ni, work functions were 0.25 to 1.0 eV too low, and Fe's mean surface energy matched measurement; other magnets' are untested."}, "notes": ["The slab was started in the crystal's magnetic order, and no other was tried at the face.", "The surface stress is rough: in our test on one face of a metal, it went from 0.8 to 1.9 N/m with the mesh and the thickness.", "The cut breaks 19.9 Y–Y (3.63 to 3.75 Å) and 11.4 Y–Au (2.92 to 3.48 Å) bonds per nm², for the two new faces together.", "The slab is bare and stoichiometric. A learned potential (PET-OMat) chose its cut and starting positions, from which r²SCAN relaxed it. A reconstruction may have been missed, and no other thickness was tried.", "The values leave out spin–orbit coupling."], "caution": "The crystal's structure or ground state is in some doubt; see the notes after the results.", "values": {"surface_energy_J_per_m2": 1.19, "work_function_eV": 3.43, "tensile_surface_stress_averaged_over_directions_N_per_m": -0.2, "outer_atoms_move_out_from_slab_middle_A": {"Au": -0.56}}, "structure": {"cell": {"a": 7.11, "b": 9.91, "c": 6.605}, "sites": [["Y", "4c", 0.021, 0.25, 0.1313], ["Y", "8d", 0.1834, 0.0596, 0.6836], ["Au", "4c", 0.3946, 0.25, 0.9485]], "relaxed_in": "r²SCAN", "starting_structure": "a calculated one from the Alexandria database", "slab": {"atoms": 32, "thickness_A": 13.2, "surface_cell": {"a": 7.11, "b": 9.91, "gamma": 90.0}}}, "ground_state": {"method": "r²SCAN", "program": "dft", "energy_above_hull_meV_per_atom": 23, "magnetic_order": "ferromagnetic"}, "notes_on_the_results": {"notes": ["The remaining notes are on the crystal's structure and ground state.", "DFT often gives a metal weak moments that the real one lacks, so this one's may not be real."]}, "run_times": {"this_property": ["The learned potential PET-OMat, first guess at the structure, which DFT may not use (16 atoms): 8 s on 4 vCPUs (AMD EPYC).", "The learned potential PET-OMat, screening and relaxations of candidate slabs, 3 runs (at most 96 atoms): from 54 s (1 face) to 2.9 min (14 faces) on 16 vCPUs, summing to 5.1 min.", "r²SCAN relaxation in a fixed cell, 4 runs (32 atoms, spin-polarised, cell with vacuum): from 3.8 min to 5.9 min (both of those: 24 k-points, 6 steps) on 16 vCPUs, summing to 18 min.", "r²SCAN single point (32 atoms, 72 k-points, spin-polarised, cell with vacuum): 11 s on one H100 GPU.", "r²SCAN single point, 5 runs (spin-polarised): from 88 s (16 atoms, 540 k-points) to 6.8 min (32 atoms, 54 k-points, cell with vacuum) on 16 vCPUs, summing to 17 min.", "r²SCAN single point (16 atoms, 504 k-points, spin-polarised): 12 min on 4 vCPUs (Intel Xeon Platinum 8259CL).", "Together these used 12 vCPU-hours and 11 s of an H100.", "These runs were for 4 cuts of its faces together."]}}